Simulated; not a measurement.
{"formula": "BaBiCuSe3", "space_group": "P2_1/m", "property": "spin–orbit splittings at the band edges", "method": {"name": "r²SCAN with spin–orbit coupling", "program": "dft", "known_error": "In our tests on 11 semiconductors with no atom heavier than tellurium, r²SCAN's split-off energies were typically 5% under the measured ones (in Carrier and Wei, arXiv:cond-mat/0403409), while its gaps are usually too narrow, and its spin splittings have had only one test against measurement (Sakano et al., arXiv:1205.3005)."}, "notes": ["The bands, and so the gap, were made self-consistent with spin–orbit coupling, with no atom moved.", "The crystal has an inversion, which with time reversal keeps every level twofold, so no band's spins are split.", "Coordinates of k are in the reciprocal axes of the conventional cell.", "The remaining notes are on the crystal's structure and ground state.", "The ground state's two gaps alone don't show whether spin–orbit coupling has inverted the bands.", "r²SCAN+rVV10 puts Cu's and Ag's filled d levels too high, so such a compound's gap is typically 0.6 to 1.1 eV too narrow, and can close.", "With spin–orbit coupling a gap in r²SCAN+rVV10 is usually too narrow, unless the bands are inverted, so it needn't be nearer the real one than the gap without."], "caution": "Some of these results are doubtful; see the notes after them.", "values": {"r²SCAN_gap_without_the_coupling_eV": 0.89, "r²SCAN_gap_with_the_coupling_eV": 0.33, "valence_top_at": "zone-boundary point k = (0, 0, 0.5)", "conduction_bottom_at": "zone-boundary point k = (0.5, 0, 0)", "valence_spin_splitting_meV": 0, "valence_spin_splitting_coefficient_α_eV_Å": 0, "conduction_spin_splitting_meV": 0, "conduction_spin_splitting_coefficient_α_eV_Å": 0}, "structure": {"cell": {"a": 8.942, "b": 4.189, "c": 9.164, "beta": 104.28}, "sites": [["Ba", "2e", 0.1844, 0.25, 0.2452], ["Bi", "2e", 0.6685, 0.25, 0.1574], ["Cu", "2e", 0.0721, 0.25, 0.5795], ["Se", "2e", 0.1084, 0.25, 0.8645], ["Se", "2e", 0.5568, 0.25, 0.8248], ["Se", "2e", 0.7912, 0.25, 0.4789]], "relaxed_in": "r²SCAN+rVV10", "starting_structure": "a calculated one from the Alexandria database"}, "ground_state": {"method": "r²SCAN+rVV10", "program": "dft", "energy_above_hull_meV_per_atom": 14, "magnetic_order": "none"}, "notes_on_the_results": {"notes": ["In so narrow a gap the coupling may have inverted the bands, which this calculation doesn't check.", "Without the coupling, neither edge is a threefold level that lies clear of the other bands, so no split-off energy is given.", "The remaining notes are on the crystal's structure and ground state.", "The crystal lies 14 meV per atom above another structure of this formula, one built by analogy with a form of BaLaCuSe₃, in space group Pnma."]}, "run_times": {"this_property": ["r²SCAN single point, 2 runs (12 atoms): 12 s (30 k-points) and 31 s (120 k-points) on 4 vCPUs (AMD EPYC).", "r²SCAN single point with band energies, 2 runs (12 atoms, 72 k-points): 11 s (bands at 44 k-points) and 27 s (bands at 142 k-points) on 16 vCPUs (AMD EPYC).", "r²SCAN single point with band energies (12 atoms, 72 k-points, bands at 11 k-points): 25 s on 4 vCPUs (AMD EPYC).", "r²SCAN+SOC single point with band energies (12 atoms, 48 k-points, with a search for the band edges over many further k-points): 34 s on 16 vCPUs (AMD EPYC).", "Together these used 24 vCPU-minutes."]}}